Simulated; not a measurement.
{"formula": "Sc2Mg2Rh", "space_group": "I4/mmm", "property": "relaxed structure and formation energy", "method": {"name": "r²SCAN", "program": "dft", "known_error": "On alloys and other crystals with few anions or none in our tests, it missed measured formation enthalpies by 0.05 eV per atom and volumes by 1.5% on average. Its competing phases and elements may have used one too. Put on one zero, their energies agreed within 0.13 meV per atom in nine of ten, but about one magnetic run in fifty ended in another state."}, "notes": ["A learned potential took the relaxation's first steps, and DFT finished it. No distortion of lower symmetry was looked for, except any that an order of spins or orbitals brings, so the crystal may be unstable against one.", "The hull is built from a list of measured and predicted phases of these elements, in the same method. Most of those were relaxed by a learned potential and then loosely by DFT, which in a few left the potential's cell as it was.", "In our tests the cohesive energies of 22 transition metals missed by 0.4 eV per atom on average, and a compound carries its elements' errors in proportion.", "The states at the Fermi level are averaged over about 0.1 eV.", "The formation energy is relative to hcp Sc (ferromagnetic in r²SCAN, unlike the real metal; the moments lower it by about 40 meV per atom), hcp Mg and fcc Rh.", "Our list of phases has no other structure of this formula, so none was compared."], "values": {"formation_energy_eV_per_atom": -0.448, "energy_above_hull_meV_per_atom": 4, "cohesive_energy_eV_per_atom": 3.83, "band_gap_eV": 0.0, "states_at_fermi_level_per_eV_per_atom": 0.54, "unenhanced_sommerfeld_coefficient_mJ_per_K2_per_mol_of_atoms": 1.28, "density_g_per_cm3": 3.9, "volume_Å3_per_atom": 20.56, "magnetic_order": "none", "dimensions_of_bonding": 3, "is_polar": false, "nearest_neighbours_Å": {"Sc–Rh": 2.78, "Mg–Mg": 3.1}, "neighbours": {"Sc": "4 Rh at 2.78 Å, 5 Sc at 3.21 Å and 4 Mg at 3.25 Å", "Mg": "8 Mg (4 at 3.10 and 4 at 3.21 Å) and 4 Sc at 3.25 Å [cuboctahedron]", "Rh": "8 Sc at 2.78 Å and 4 Rh at 3.21 Å"}, "shortest_distances_of_other_pairs_Å": {"Mg–Rh": 3.93}, "lowest_mixture_of_other_formulas": [{"formula": "ScMg3", "space_group": "P6_3/mmc", "share_of_atoms": 0.533, "formation_energy_eV_per_atom": -0.033, "structure_is_from": "the Materials Project"}, {"formula": "ScRh", "space_group": "Pm-3m", "share_of_atoms": 0.324, "formation_energy_eV_per_atom": -1.075, "structure_is_from": "the Materials Project"}, {"formula": "Sc11Rh4", "space_group": "Fm-3m", "share_of_atoms": 0.143, "formation_energy_eV_per_atom": -0.601, "structure_is_by_analogy": true}], "energy_above_that_mixture_meV_per_atom": 4}, "structure": {"cell": {"a": 3.21, "c": 19.958}, "sites": [["Sc", "4e", 0, 0, 0.4197], ["Mg", "4e", 0, 0, 0.197], ["Rh", "2a", 0, 0, 0]], "relaxed_in": "r²SCAN", "before_relaxation": {"source": "a calculated one from the Alexandria database", "space_group": "I4/mmm", "cell": {"a": 3.208, "c": 20.037}, "sites": [["Sc", "4e", 0, 0, 0.4184], ["Mg", "4e", 0, 0, 0.1971], ["Rh", "2a", 0, 0, 0]]}}, "notes_on_the_results": {"notes": ["The relaxed crystal is itself among the listed phases, one from Alexandria.", "No lower state came from starting with parallel or opposed spins. The first, coarse run had moments, which died in the relaxation."]}, "run_times": {"relaxation_and_ground_state": ["The learned potential PET-MAD, first guess at the structure, which DFT may not use (5 atoms): 14 s on 4 vCPUs (Intel Xeon).", "r²SCAN single point, 10 runs: from 6 s (5 atoms, 324 k-points, light settings) to 26 s (10 atoms, 200 k-points, spin-polarised, light settings) on 4 vCPUs (AMD EPYC), summing to 2.1 min.", "r²SCAN single point (10 atoms, 196 k-points, spin-polarised, light settings): 12 s on 16 vCPUs (AMD EPYC).", "r²SCAN relaxation, 2 runs (5 atoms, 400 k-points, spin-polarised): 24 s (5 steps) and 24 s (6 steps) on 4 vCPUs (AMD EPYC).", "r²SCAN single point with band energies (5 atoms, 576 k-points, bands at 198 k-points): 17 s on 4 vCPUs (AMD EPYC).", "Together these used 17 vCPU-minutes."]}}